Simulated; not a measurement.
{"formula": "MgAl2S4", "space_group": "R-3m", "property": "point defect", "of": {"defect": "Al vacancy"}, "method": {"name": "r²SCAN+rVV10 supercell at one k-point, searched from several starting structures in PBEsol, corrected for its size, and set against HSE06's band edges", "program": "VASP 6.6.1, with our DFT code for the band edges and the permittivity, and pydefect 0.10.1 for the correction"}, "notes": ["Charges from +1 to −3 were calculated, in a supercell of 49 atoms whose images lie 9.8 Å apart. There, at one mean-value k-point, away from Γ, VASP relaxed 29 defect structures with PBEsol, and then, with r²SCAN+rVV10, the best at each charge that the defect held. A relaxation stops, often at its first step in the second functional, once it is predicted to gain under 4 meV more in the first or 8 meV in the second, and that gain is counted. One that runs out of steps may have up to 50 meV left. The size correction (after Kumagai and Oba) uses a static permittivity of 5.8 to 8.6 by axis.", "At a charge of −1 or above, the vacancy's holes can bond the anions around it in many ways. So further starting structures brought those anions together, or moved one towards the empty site. The most promising new structures, if any, were also relaxed in r²SCAN+rVV10, and count where it finds them clearly lower. A still lower one isn't ruled out.", "The remaining notes are on the crystal's structure and ground state.", "The gap in r²SCAN+rVV10 is typically 20 to 30% too narrow, by our tests."], "structure": {"cell": {"a": 3.685, "c": 36.643}, "sites": [["Mg", "3a", 0, 0, 0], ["Al", "6c", 0, 0, 0.2369], ["S", "6c", 0, 0, 0.1224], ["S", "6c", 0, 0, 0.2957]], "relaxed_in": "r²SCAN+rVV10", "starting_structure": "a calculated one from the Materials Project"}, "values": {"host_band_gap_eV": 2.98, "stable_charges": [1, 0, -1, -3], "further_charges_may_be_stable": true, "transition_levels": [{"charges": "+1/0", "above_valence_band_eV": 0.85, "below_conduction_band_eV": 2.13}, {"charges": "0/-1", "above_valence_band_eV": 0.97, "below_conduction_band_eV": 2.01}, {"charges": "-1/-3", "above_valence_band_eV": 1.6, "below_conduction_band_eV": 1.38}], "formation_energy_with_fermi_level_at_valence_band_top_eV": {"+1": 1.13, "0": 1.97, "-1": 2.95, "-2": 4.56, "-3": 6.16}, "formation_energy_with_fermi_level_in_mid_gap_eV": 1.46, "growth_for_these_energies": {"favours_the_defect": "most", "chemical_potentials_from_elements_at_0_K_eV": {"Al": -3.13}, "in_equilibrium_with": ["the phases into which the crystal would decompose, in its place", "solid Al₂S₃ from the Materials Project", "solid MgS from the Materials Project", "solid MgS₂ (structure by analogy)"]}, "opposite_growth": {"chemical_potentials_from_elements_at_0_K_eV": {"Al": 0.0}, "in_equilibrium_with": ["the phases into which the crystal would decompose, in its place", "elemental Al"], "adds_to_formation_energy_eV": 3.13}, "unpaired_electrons": {"+1": 0, "0": 1, "-1": 0, "-3": 0}}, "ground_state": {"method": "r²SCAN+rVV10", "program": "our DFT code", "energy_above_hull_meV_per_atom": 38, "magnetic_order": "none"}, "notes_on_the_results": {"notes": ["Aligned by the mean electrostatic potential, HSE06's valence-band top lies 0.43 eV below r²SCAN+rVV10's, and its conduction-band bottom 0.10 eV above r²SCAN+rVV10's, whose gap is 2.45 eV with the supercell's settings. Unless it is said below, a deep level stays put while those edges move, so its depth changes by that edge's shift.", "The level (−1/−3) takes more than one electron at once, but there the charge −2 lies 0.01 eV higher, so near that a negative U isn't shown.", "At a charge of −3, its 4 nearest S (at first 2.16 to 2.33 Å away) move by up to 0.2 Å outwards and 0.1 Å inwards. At a charge of −1, one S atom nearby moves 1.0 Å towards the site, and then has 1 S at 2.09 Å and 2 Al at 2.38 Å, while one other S atom moves 0.7 Å towards the site. At a charge of 0, with one unpaired electron and 83% of the atoms' spin on two S, one S atom nearby moves 2.0 Å, into the empty site, and then has 1 S at 2.07 Å. At a charge of +1, one S atom nearby moves 2.0 Å, and then has 2 S at 2.14 Å.", "These energies put the crystal 10 meV per atom above its competing phases of other formulas, which is within the functional's error, so it is taken as level with them, which narrows the chemical potentials' range or fixes them.", "The following capture's numbers are only for information, and aren't settled, since its level may in truth be shallow. At a charge of −3 the defect can capture a hole from the valence-band top, which frees 1.60 eV. The atoms then move, by 1.7 amu^½ Å in mass-weighted distance, and give 0.30 eV to phonons, so the emission peaks at 1.30 eV. Of that relaxation, 0.07 eV is the correction for the cell's size, mostly for the ions' polarisation beyond it. The motion and its forces are only those within the cell. By the forces that set off that motion, the phonons' mean energy is 37 meV, and so the Huang–Rhys factor is 8.0. That makes the band 0.25 eV wide at half its height in the cold, and 0.31 eV at 300 K. The two states' parabolas cross 1.4 eV up, which is the classical barrier to capture without light. Any error in HSE06's gap passes into these energies. This capture is at the level (−2/−3), 1.60 eV above the valence-band top and 1.39 eV below the conduction-band bottom. That isn't among the levels above, since the state at a charge of −2 misses being stable by 0.01 eV where it comes nearest. In that state, with one unpaired electron and 53% of the atoms' spin on one S, its 4 nearest S (at first 2.16 to 2.33 Å away) move by up to 0.2 Å outwards and 0.1 Å inwards.", "With the Fermi level less than 0.93 eV below the conduction-band bottom its energy is below zero, so it would form until it had pushed the Fermi level back.", "The size correction reaches 2.8 eV, so the energy at a charge of −2 and −3 is less sure. The charge 0 is stable by only 0.06 eV, which is within this method's error, so it may not be stable at all. Only the nearest neighbours are listed, so longer bonds may be left out. HSE06 often makes so wide a gap too narrow, by a few tenths of an eV or, in the widest, by over 2 eV, so levels may lie further from one edge or both than is given, and one just inside the true gap may be missed. The edges' error also passes into the formation energies of charged states, and of those with a shallow or localised carrier.", "The remaining notes are on the crystal's structure and ground state.", "The crystal lies 38 meV per atom above another structure of this formula, a measured one (COD 1536643) in space group Pnma."], "on_the_method": {"known_error": "This sort of defect wasn't checked systematically, but donors' levels deeper than 0.1 eV were 0.4 eV from measured ones on average, and anion vacancies' 0.6 eV; formation energies were 0.5 eV off for Schottky and Frenkel pairs, nearly all in halides, and a like calculation of neutral oxygen vacancies was 0.8 eV off."}}, "run_times": {"this_property": ["Our DFT code, r²SCAN single point, 2 runs (7 atoms): 4 s (100 k-points) and 5 s (256 k-points) on 4 vCPUs (AMD EPYC).", "Our DFT code, r²SCAN single point with band energies, 2 runs (7 atoms, 100 k-points): 4 s (bands at 19 k-points) and 5 s (bands at 59 k-points) on 4 vCPUs (AMD EPYC).", "Our DFT code, HSE06 single point with band energies (7 atoms, 100 k-points, bands at 2 k-points): 28 s on 16 vCPUs (AMD EPYC).", "Our DFT code, r²SCAN single point with band energies (7 atoms, 128 k-points, bands at 4 k-points): 8 s on 4 vCPUs (AMD EPYC).", "Our DFT code, r²SCAN DFPT Γ-point phonons, permittivity and Born charges with their ground state (7 atoms, 121 k-points, further k-points of its own for the field's response): 15 s on 16 vCPUs (AMD EPYC).", "pydefect, finite-size charge corrections, 33 runs: 2 to 3 s each on 4 vCPUs, summing to 71 s.", "Its runs, timed or not, include those on the perfect crystal, and any on an element, but not those behind its hull of competing phases."]}}